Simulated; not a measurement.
{"formula": "Ba2SrMoO6", "space_group": "I4/m", "property": "Seebeck coefficient against doping and temperature", "of": {"carriers": "electrons"}, "method": {"name": "Boltzmann equation at a constant relaxation time, on HSE06's bands with spin–orbit coupling, as our own script fitted them to its levels and r²SCAN's", "program": "The DFT code and BoltzTraP2 26.3.1", "known_error": "In our only tests with gaps over 1 eV in r²SCAN, on three oxides and TiCoSb, whose gaps reach 2.2 eV, it fell short of all 14 measured coefficients, typically by a third."}, "notes": ["BoltzTraP2 interpolated the bands from 231 k-points that symmetry leaves distinct, and misses further points near the edges by about 2 meV.", "Each mass is that of one parabolic band with as many electrons and the same conductivity or Seebeck coefficient.", "The values without an axis are for grains of all orientations side by side.", "While one sign of carrier conducts, the coefficient depends on how the relaxation time changes with energy, and not on its length. The second set of values has scattering in proportion to the density of states, which in doped crystals missed measurements by more, nearly always falling short, and sometimes had the wrong sign.", "Doping only moves the Fermi level in the static crystal's bands, which is crude at 10²¹ per cm³. Phonon drag and polarons are left out, and whether the crystal can be so doped or so heated isn't calculated.", "The remaining notes are on the crystal's structure and ground state.", "The gap in r²SCAN is typically 20 to 30% too narrow, by our tests."], "structure": {"cell": {"a": 6.016, "c": 8.695}, "sites": [["Ba", "4d", 0, 0.5, 0.25], ["Sr", "2a", 0, 0, 0], ["Mo", "2b", 0, 0, 0.5], ["O", "4e", 0, 0, 0.2779], ["O", "8h", 0.2266, 0.3344, 0]], "relaxed_in": "r²SCAN", "starting_structure": "a calculated one from the Open Quantum Materials Database"}, "values": {"net_doping_per_cm3": [1e+18, 1e+19, 1e+20, 1e+21], "seebeck_coefficient_microvolt_per_K": {"300 K": [-559, -362, -179, -62], "600 K": [-664, -466, -274, -113], "900 K": [-722, -524, -328, -148]}, "seebeck_coefficient_with_scattering_by_density_of_states_microvolt_per_K": {"300 K": [-499, -303, -125, -26], "600 K": [-592, -395, -204, -55], "900 K": [-649, -451, -256, -83]}, "seebeck_coefficient_by_axis_microvolt_per_K": {"a": {"300 K": [-561, -364, -182, -66], "600 K": [-669, -472, -279, -118], "900 K": [-728, -530, -334, -152]}, "c": {"300 K": [-556, -359, -175, -58], "600 K": [-656, -458, -266, -107], "900 K": [-714, -516, -320, -141]}}, "conductivity_over_relaxation_time_1e18_per_ohm_m_s": {"300 K": [0.03, 0.3, 2.9, 26], "600 K": [0.028, 0.28, 2.7, 24], "900 K": [0.024, 0.24, 2.4, 21]}, "conductivity_over_relaxation_time_by_axis_1e18_per_ohm_m_s": {"a": {"300 K": [0.025, 0.25, 2.4, 23], "600 K": [0.024, 0.24, 2.3, 22], "900 K": [0.021, 0.21, 2.1, 19]}, "c": {"300 K": [0.04, 0.4, 3.9, 31], "600 K": [0.036, 0.35, 3.5, 29], "900 K": [0.03, 0.3, 3.0, 25]}}, "fermi_level_above_the_conduction_band_bottom_eV": {"300 K": [-0.1, -0.04, 0.03, 0.19], "600 K": [-0.27, -0.15, -0.02, 0.17], "900 K": [-0.46, -0.28, -0.09, 0.13]}, "conductivity_mass_in_electron_masses": {"300 K": [0.94, 0.94, 0.96, 1.1], "600 K": [1.0, 1.0, 1.0, 1.2], "900 K": [1.2, 1.2, 1.2, 1.3]}, "seebeck_mass_in_electron_masses": {"300 K": [1.7, 1.7, 1.7, 2.1], "600 K": [1.9, 1.9, 1.9, 2.1], "900 K": [2.0, 2.0, 2.0, 2.0]}, "highest_power_factor_over_relaxation_time_1e10_W_per_m_K2_s": {"300 K": 11, "600 K": 32, "900 K": 47}, "doping_at_that_power_factor_per_cm3": {"300 K": 5e+20, "600 K": 7e+20, "900 K": 8e+20}, "seebeck_coefficient_at_that_power_factor_microvolt_per_K": {"300 K": -92, "600 K": -134, "900 K": -162}, "with_a_coefficient_of_at_least_100_microvolt_per_K": {"highest_power_factor_over_relaxation_time_1e10_W_per_m_K2_s": {"300 K": 11}, "doping_at_that_power_factor_per_cm3": {"300 K": 4e+20}, "seebeck_coefficient_at_that_power_factor_microvolt_per_K": {"300 K": -101}}, "gap_of_these_bands_eV": 3.61}, "ground_state": {"method": "r²SCAN", "program": "dft", "energy_above_hull_meV_per_atom": 0, "magnetic_order": "none"}, "notes_on_the_results": {"notes": ["The bands are r²SCAN's, corrected by a fit to HSE06's own levels at 53 k-points. Near the edges the fit misses a point that is left out of it by about 2 meV, on average.", "The bands have a gap of 3.61 eV, against a gap of 2.64 eV in r²SCAN with spin–orbit coupling.", "Within 0.3 eV of their bottom, the conduction bands have minima at the zone-boundary point k = (0.5, 0.5, 0) (2 valleys) and at the zone-boundary point k = (0, 0, 1) (one valley, 0.10 eV higher). Here k is in the reciprocal axes of the conventional cell. Valleys with a barrier of under 15 meV between them count as one.", "The highest power factor is sought among the dopings of 10¹⁷ to 10²¹ per cm³ that give the coefficient the carriers' own sign, and leave the Fermi level within 0.5 eV of the gap. At 300 K its coefficient is under 100 μV/K in size, so the carriers' own conduction of heat would leave a poor thermoelectric."]}, "run_times": {"this_property": ["r²SCAN+SOC single point with band energies, 5 runs (10 atoms, 4×4×4 k-mesh): from 6 s (bands at 10 k-points) to 44 s (bands at 167 k-points) on 16 vCPUs (Intel Xeon), summing to 92 s.", "r²SCAN+SOC single point with band energies (10 atoms, 4×4×4 k-mesh, bands at 6 k-points): 15 s on 4 vCPUs (Intel Xeon).", "Gaussian-process model of a hybrid's correction to the bands, 3 runs: 2 s each on 4 vCPUs (AMD EPYC), summing to 6 s.", "HSE06+SOC single point with band energies, 2 runs (10 atoms, 3×3×3 k-mesh, light settings): 94 s (bands at 20 k-points) and 2.7 min (bands at 27 k-points) on 16 vCPUs (Intel Xeon).", "BoltzTraP2, band interpolation and Boltzmann transport (10 atoms, 12 bands, 231 irreducible k-points): 10 s on 4 vCPUs (AMD EPYC).", "BoltzTraP2, band interpolation and search for valleys (10 atoms, 12 bands, 231 irreducible k-points): 4 s on 4 vCPUs (AMD EPYC).", "Together these used 95 vCPU-minutes."]}}